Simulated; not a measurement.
{"capacitor": "A film of polar (Pca2₁) HfO₂ (001), 8 cation planes thick, at the polar bulk's lattice, between Pt(110) electrodes, polarised upwards, with one O moved from the film's outermost layer into the electrode at the top face", "model": "It's a periodic stack at 0 K, which starts as one domain with abrupt, coherent interfaces, though the search may move their outermost anions. One slab of the electrode joins the film's top to the next image's bottom, which shorts the capacitor. The cell's area is 78.5 Å², each plane has 6 of the film's cations, and the electrodes are strained onto it. Unless a change is named, the film starts stoichiometric, with each face ending in half of a plane of O, one for each outermost cation. Polarisation is counted from the cubic fluorite's, with every O kept between its two planes of cations.", "method": "Plane-wave PAW DFT in VASP 6.6.1 at 520 eV, with 2 irreducible k-points, Gaussian smearing of 0.15 eV and no spin. For each face the learned potential PET-MAD proposed structures, from a basin-hopping search of the registry and the outermost atoms' places, at one orientation of the electrode. Where it found several low ones, they were ranked by three DFT steps each, in a film of 6 cation planes whose middle was held as in the bulk. The whole stack's atoms and its third cell vector were then relaxed in r²SCAN+rVV10, with PET-MAD proposing the steps. Every other method is a single point on that structure. In that relaxed stack PET-MAD tried 18 anions to take and 24 places for the atom. After three DFT steps its best starts had 0.00 eV and 0.01 eV over the one that was relaxed in r²SCAN+rVV10, as a neutral cell. The defect repeats every 79 Å² (1.3×10¹⁴ cm⁻²), with its nearest image 5.2 Å away. A defect can trade electrons with the electrodes, and a charged one is then a sheet of charge, which can cost more than a dilute one would. No atom enters or leaves the cell. Where atoms took each other's sites, the defect is given where it ended. The emptied site is carried with the cation planes beside it. The bands' shifts are those of the electrostatic potential at the cations. A barrier is the distance from the Fermi level to the film's band edge, extrapolated to its outermost cations along the straight line of the electrostatic potential at its middle's atoms, whose slope is the field. In a polar (001) fluorite that line is fitted with a tail from each face, which falls to 31% a plane, so its field is the one that the middle would have without the faces' distortions. r²SCAN+rVV10's edges are those of a crystal that repeats the film's middle, on a Γ-centred mesh and without spin–orbit coupling. A layer's offset is null where it lacks a fifth or more of the bulk's anions. The outermost layer has the O on both sides of the outermost cations.", "known_errors": "Against measurements of which electrode takes more oxygen from Hf₀.₅Zr₀.₅O₂, three of four pairs are in the right order, which just misses our mark. TiN rightly comes before RuO₂, Mo and Pt, but W wrongly comes after Pt, by 0.3 eV (9%). Faces of nearly the same energy can have very different barriers, and the search can miss a lower one. Between HfO₂, Hf₀.₅Zr₀.₅O₂ and ZrO₂ on one electrode, beyond the usual shift between those films, 30% of the barriers differed by over 0.25 eV (14% of their mean), and the worst by 2.5 eV, which can reverse the change on switching. So such a difference may come from the face that was found, and not from the film or electrode.", "numerical_checks": "The relaxation took 9 DFT points, and left a largest force of 0.022 eV/Å. A single point with spin, repeated with a tighter tolerance as it hadn't settled, ended with no moment over 0.05 µB.", "doubts": ["The electrode is strained by up to 6.2%.", "Some of these results are doubtful; see the notes after them."], "the_film's_bulk": {"lattice": "stress-free", "atoms_in_its_cell": 12, "that_cell's_r²SCAN+rVV10_edges_A": [5.221, 5.012, 5.035], "angles_deg": [90.0, 90.0, 90.0], "gaps_eV": {"r²SCAN+rVV10": 4.95, "PBEsol": 4.36, "LDA": 4.28, "RPBE": 4.54, "TASK": 5.82, "HSE06": 6.12}, "the_polar_phase's_r²SCAN+rVV10_polarisation_across_the_film_uC_per_cm2": 54.8, "its_PBEsol_optical_permittivity": 5.0}, "the_electrodes": {"crystal": "fcc Pt", "face": "Pt(110)", "r²SCAN+rVV10_bulk_a_b_c_A": [3.935, 3.935, 3.935], "principal_strains_to_fit_the_film_percent": [-4.5, -6.2], "atomic_planes": 7, "atoms_in_its_first_plane": {"Pt": 8}}, "energy_to_make_it_eV": {"r²SCAN+rVV10": 3.77, "PBEsol": 3.76, "LDA": 3.74, "RPBE": 3.72, "the_methods_agree_in_sign": "yes", "PBEsol_on_a_finer_k-mesh": 3.71}, "without_the_defect": {"outcome": "It stays polar, with 112% of the bulk's polarisation across its middle.", "r²SCAN+rVV10_barriers_at_the_bottom_and_top_eV": {"for_electrons": [2.83, 3.66], "for_holes": [2.18, 1.35]}, "r²SCAN+rVV10_upward_field_MV_per_cm": 4.8}, "r²SCAN+rVV10_surroundings": {"the_emptied_site": {"height_above_the_bottom_cation_plane_A": 17.74, "its_nearest_atoms_before_A": "Hf 1.99; Hf 2.05; Pt 2.10; O 2.64; O 2.66; O 2.73; O 2.79; O 2.83", "and_after_A": "Pt 1.83; Hf 1.97; Hf 2.15; O 2.44; Pt 2.47; O 2.51; O 2.66; O 2.77"}, "the_moved_or_added_atom": {"height_above_the_bottom_cation_plane_A": 21.28, "its_nearest_atoms_A": "Pt 1.97; Pt 2.01; Pt 2.08; Pt 2.93", "Bader_charge_e": -0.77, "depth_past_the_electrode's_first_plane_of_metal_A": 1.59}, "electrons_that_the_electrode's_own_atoms_gain_at_the_bottom_and_top_by_Bader": [0.07, 0.1], "how_those_atoms_are_counted": "Some like atoms of neighbouring planes overlap in height. ", "cation_planes_from_the_bottom": {"height_A": [0.0, 2.5, 5.02, 7.53, 10.04, 12.55, 15.03, 17.42], "cations'_offset_above_their_layer's_anions_A": [null, 0.3, 0.31, 0.31, 0.31, 0.32, 0.34, null], "that_offset_in_the_bulk_A": [0.29, 0.29, 0.29, 0.29, 0.29, 0.29, 0.29, 0.29], "states_at_the_Fermi_level_per_eV_and_cation": [0.037, 0.0032, 0.00018, 1.5e-05, 2.7e-05, 0.00032, 0.0036, 0.056], "cations'_mean_Bader_charge_e": [2.6, 2.65, 2.65, 2.65, 2.66, 2.66, 2.65, 2.46], "that_offset_without_the_defect_A": [null, 0.31, 0.32, 0.32, 0.32, 0.33, 0.35, null], "the_defect's_shift_of_the_bands_against_the_Fermi_level_eV": [0.0, -0.03, -0.07, -0.11, -0.14, -0.17, -0.19, -0.25]}}, "r²SCAN+rVV10_structure": {"formula": "O96Hf48Pt56", "cell_A": [[5.221, 0.0, 0.0], [0.0, 15.035, 0.0], [0.84, 2.093, 31.808]], "only_these_atoms_are_printed": "those within 4.5 Å of the defect", "the_emptied_site_x_y_z_A": [1.98, 6.9, 17.74], "atoms_x_y_z_A": "Hf 2.40 7.87 14.97; Hf 5.05 5.07 15.05; O 0.73 6.82 15.66; O 3.31 6.16 15.74; O 1.22 9.17 16.33; O 1.36 4.20 16.34; O 3.90 3.70 16.35; O 3.84 8.72 16.35; Hf 0.01 7.68 17.37; Hf 2.70 10.21 17.40; Hf 2.84 5.15 17.47; O 4.85 5.66 17.74; Pt 1.88 7.99 19.21; Pt 2.52 3.18 19.28; Pt 4.87 9.71 19.43; Pt 0.83 5.51 19.43; Pt 5.13 3.09 19.95; Pt 2.20 10.47 20.04; Pt 4.17 7.14 20.07; Pt 3.43 4.75 21.06; O 1.62 5.50 21.28; Pt 0.50 8.70 21.69; Pt 3.12 8.72 21.81; Pt 2.00 2.92 22.62; Pt 4.62 2.89 22.68; Pt 4.41 6.58 22.90; Pt 1.78 6.70 22.98; Pt 0.59 4.68 24.29; Pt 3.19 4.68 24.29"}, "notes_on_the_results": {"doubts": ["In the capacitor that it's compared with, the top electrode's plane 1, counted from the film, rearranged, with atoms 0.5 Å (rms) from its crystal's sites.", "Atoms near the defect ended up to 1.8 Å from their sites, so the energy includes their moving, and it may be spread over several sites."]}, "run_times": ["r²SCAN+rVV10 relaxation of the film's bulk crystal in VASP (12 atoms): 678 s on 32 vCPUs (AMD EPYC).", "r²SCAN+rVV10, PBEsol, LDA, RPBE, TASK band edges of the film's bulk crystal in VASP (12 atoms): 100 s on 32 vCPUs (AMD EPYC).", "HSE06 band edges of the film's bulk crystal in VASP (12 atoms): 1,671 s on 32 vCPUs (AMD EPYC).", "r²SCAN+rVV10 Berry phases and PBEsol optical permittivity of the film's bulk crystal in VASP (12 atoms): 1,045 s on 32 vCPUs (AMD EPYC).", "r²SCAN+rVV10 relaxation of an electrode's bulk crystal in VASP (4 atoms): 309 s on 16 vCPUs (AMD EPYC).", "search for an interface's structure with the learned potential PET-MAD, 2 runs (128 atoms): 655 to 1,172 s each on 32 vCPUs (AMD EPYC).", "first relaxation of a capacitor with the learned potential PET-MAD, 8 runs (164 to 200 atoms): 24 to 48 s each on 8 vCPUs (AMD EPYC).", "r²SCAN+rVV10 relaxation of a capacitor in VASP, with steps from PET-MAD, 11 runs (164 to 200 atoms): 1,978 to 5,262 s each on 32 vCPUs (AMD EPYC, Intel Xeon).", "search for a defect's site with the learned potential PET-MAD (200 atoms): 429 s on 32 vCPUs (AMD EPYC).", "r²SCAN+rVV10 single point of a capacitor in VASP, with Bader charges by critic2, 2 runs (200 atoms): 1,953 to 1,958 s each on 32 vCPUs (AMD EPYC).", "PBEsol, LDA, RPBE single points of a capacitor in VASP, 2 runs (200 atoms): 1,549 to 2,827 s each on 32 vCPUs (Intel Xeon).", "PBEsol single point of a capacitor in VASP, 2 runs (200 atoms): 1,873 to 2,678 s each on 32 vCPUs (AMD EPYC, Intel Xeon).", "r²SCAN+rVV10 single point of a capacitor with spin in VASP, 2 runs (200 atoms): 2,647 to 4,697 s each on 32 vCPUs (AMD EPYC, Intel Xeon).", "tighter r²SCAN+rVV10 single point of a capacitor with spin in VASP (200 atoms): 4,916 s on 32 vCPUs (AMD EPYC).", "TASK single point of a capacitor in VASP (200 atoms): 1,377 s on 32 vCPUs (AMD EPYC).", "r²SCAN+rVV10 band edges and Berry phase of a crystal that repeats the film's middle in VASP (12 atoms): 80 s on 32 vCPUs (Intel Xeon)."]}